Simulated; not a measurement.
{"formula": "HgCdTe2", "space_group": "Cm", "property": "spontaneous polarisation and its reversal", "method": {"name": "r²SCAN+rVV10, with a search for a non-polar structure from which the Berry phase could be followed, at 0 K", "program": "The DFT code, with our own scripts for that search", "known_error": "The error of these figures isn't known, since our tests against measurement counted no such run."}, "notes": ["Of three far references that were found, DFT was given only the one that a learned potential, PET-OMat, chose after relaxing each itself. No value here is the potential's.", "The search can miss a real ferroelectric, as in our tests it did NaNO₂, which reverses by turning its groups.", "The values leave out spin–orbit coupling.", "The remaining notes are on the crystal's structure and ground state.", "The ground state's two gaps alone don't show whether spin–orbit coupling has inverted the bands.", "With spin–orbit coupling a gap in r²SCAN+rVV10 is usually too narrow, unless the bands are inverted, so it needn't be nearer the real one than the gap without."], "caution": "Some of these results are doubtful; see the notes after them.", "structure": {"cell": {"a": 15.299, "b": 4.614, "c": 7.979, "beta": 100.05}, "sites": [["Hg", "2a", 0, 0, 0], ["Hg", "2a", 0.25, 0, 0.7497], ["Cd", "2a", 0.5001, 0, 0.4996], ["Cd", "2a", 0.7501, 0, 0.2491], ["Te", "2a", 0.1878, 0, 0.0629], ["Te", "2a", 0.4376, 0, 0.812], ["Te", "2a", 0.6872, 0, 0.5613], ["Te", "2a", 0.9374, 0, 0.3134]], "relaxed_in": "r²SCAN+rVV10", "starting_structure": "a calculated one from the Alexandria database"}, "values": {"spontaneous_polarisation_μC_per_cm2": null, "switching_barrier_upper_bound_meV_per_atom": null, "polar_well_depth_upper_bound_meV_per_atom": null, "ideal_switching_field_upper_bound_MV_per_cm": null}, "ground_state": {"method": "r²SCAN+rVV10", "program": "dft", "energy_above_hull_meV_per_atom": 5, "magnetic_order": "none"}, "notes_on_the_results": {"notes": ["This run failed a check, so its figures are only in these notes, as calculated, and aren't given as values. The non-polar structure that was found is so distant that, without a firm path to it, it says little of the polar well.", "No polarisation or barrier is given. The reference is a non-polar structure halfway to the reversed crystal, but it has no gap, or one under 0.15 eV, in r²SCAN+rVV10 (whose gaps are usually too narrow). Each atom is taken straight to a nearby place of its kind in the reversed copy, so routes on which a group turns far, and most on which layers slide, aren't tried.", "Relaxed with its symmetry held, the reference has space group C2/m, and came out 95.4 meV per atom above the crystal.", "With its own axes and origin, it has a = 8.689 Å, b = 12.069 Å, c = 4.316 Å and beta = 91.22°, with Hg at 2a (0, 0, 0), Hg at 2b (0, 0.5, 0), Cd at 4f (0.25, 0.25, 0.5), Te at 4g (0, 0.2311, 0) and Te at 4i (0.2697, 0, 0.5388).", "The search found only far references, which take a large shear, or a shift of over 1.2 Å for some atom or 0.56 Å as a root mean square. A real crystal may well not switch by so long a route.", "The remaining notes are on the crystal's structure and ground state.", "In r²SCAN+rVV10, a gap as narrow as this crystal's is often half the real one, or less."]}, "run_times": {"this_property": ["The learned potential PET-OMat, screening of polarisation-switching paths (8 atoms, 3 paths): 19 s on 4 vCPUs (AMD EPYC).", "r²SCAN+rVV10 relaxation, 3 runs (8 atoms): from 23 s (80 k-points, 14 steps) to 34 s (180 k-points, 9 steps) on 16 vCPUs (AMD EPYC), summing to 87 s.", "Together these used 24 vCPU-minutes."]}}